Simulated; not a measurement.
{"formula": "NiPtO3", "space_group": "R-3", "property": "band gap and magnetic moments under pressure", "method": {"name": "r²SCAN+U (U = 2.4 eV on Ni), from cells of slightly less and more volume with the shape and atoms relaxed, at 0 K", "program": "dft", "known_error": "In our tests of r²SCAN on nine mostly stiff crystals without moments, the gap's dE/d ln V was on average 1.0 eV from the measured one and its dE/dP 7 meV per GPa, though a soft crystal's error per GPa can be many times that, and those tests say nothing of a magnet's slopes."}, "notes": ["The slopes leave out spin–orbit coupling, which can change them.", "The remaining notes are on the crystal's structure and ground state.", "In our tests on oxides of divalent Mn or Ni, the gap in r²SCAN with a U was mostly too narrow, by up to 1.8 eV.", "r²SCAN+U can choose the wrong magnetic order, or give one to a crystal that really has none."], "values": {"gap_slope_with_pressure_meV_per_GPa": 10.1, "gap_slope_with_log_volume_eV": -2.02, "least_direct_gap_slope_with_log_volume_eV": -1.86, "log_moment_slope_with_log_volume": 0.03, "hydrostatic_bulk_modulus_GPa": 201}, "structure": {"cell": {"a": 5.165, "c": 13.751}, "sites": [["Ni", "6c", 0, 0, 0.1417], ["Pt", "6c", 0, 0, 0.3429], ["O", "18f", 0.0069, 0.3079, 0.2513]], "relaxed_in": "r²SCAN+U (U = 2.4 eV on Ni)", "starting_structure": "a calculated one from the Open Quantum Materials Database"}, "ground_state": {"method": "r²SCAN+U", "program": "dft", "energy_above_hull_meV_per_atom": 10, "band_gap_eV": 2.3, "band_gap_with_spin_orbit_eV": 2.25, "magnetic_order": "antiferromagnetic"}, "notes_on_the_results": {"notes": ["With 2% less and more volume (steps of 0.02 in ln V), and the shape and atoms relaxed, in the same magnetic order, the pressure changes by +4.20 and −3.82 GPa, which is a bulk modulus of 201 GPa. Each 1% of volume changes a by 0.25% and c by 0.50%.", "The r²SCAN+U gap changes by +40 meV when squeezed and by −41 meV when stretched, so dE/d ln V is −2.02 eV and dE/dP is 10.1 meV per GPa.", "The least direct gap changes by +37 meV when squeezed and by −38 meV when stretched, so its dE/d ln V is −1.86 eV and its dE/dP is 9.3 meV per GPa.", "The integral of the spin density's size, which is 0.40 μB per atom, changes by −0.05% when squeezed and by +0.05% when stretched, so d ln m/d ln V is 0.03."]}, "run_times": {"this_property": ["r²SCAN+U relaxation in a fixed cell, 5 runs (20 atoms, 196 k-points, spin-polarised): from 14 s (1 step) to 27 s (3 steps) on 16 vCPUs (AMD EPYC), summing to 1.8 min.", "r²SCAN+U single point with band energies, 3 runs (20 atoms, 196 k-points, bands at 37 k-points, spin-polarised): 14 to 15 s each on 16 vCPUs (AMD EPYC), summing to 44 s.", "Together these used 41 vCPU-minutes."]}}